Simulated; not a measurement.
{"step": "Al(CH3CH(CH2)CH3)(hfac)* → Al(CH3CH(CH2)CH3)* + hfac*", "abbreviations": {"CH3CH(CH2)CH3": "isobutyl, C4H9", "hfac": "hexafluoroacetylacetonate, C5HO2F6"}, "face": "θ-CuAl₂(001)", "about": "Part of a network of reactions for the thermal atomic layer deposition of CuAl2 on itself. The slab was cut from the crystal at rev-vdW-DF2's lattice (a = 6.044, c = 4.870 Å), and is 7.1 Å thick, with its lowest 55% of atoms held and Al outermost. In rev-vdW-DF2 it had the lowest surface energy of 29 endings of 9 low-index faces that aren't polar, each in its smallest cell, at chemical potentials midway between those of the film's equilibria with its two neighbouring solids. In rev-vdW-DF2's tests of this slab with Cl, CO and an adatom, a finer k-mesh than the energies' moved an energy of adsorption by up to 0.07 eV (5.8%), a wider cell (where the site was the same) by 0.02 eV (1.8%), and more held layers by 0.10 eV (8.0%), where the percentages are of those energies' mean size. The film is taken to be this form of the crystal, though it may grow in another, or be amorphous.", "method": "Plane-wave PAW DFT in our DFT code. rev-vdW-DF2 made the structures and vibrations, from starts that learned potentials proposed, and r²SCAN+rVV10, optB88-vdW and RPBE are single points on those structures. optB88-vdW is close kin to rev-vdW-DF2, so their agreement shows little, and RPBE has no dispersion, so it binds large fragments too weakly. A star marks what is adsorbed. Each fragment is alone in its cell on a clean face, where a film that grows is crowded and rough. Energies are electronic, with no zero-point energy unless they say so. The slab is Al80Cu30, with its lowest 60 atoms held, in a cell of 1.83 nm² by 27.5 Å, with a dipole correction. Its k-mesh is 2×2 shifted for structures and 3×3 for energies, which are extrapolated from a Gaussian smearing of 0.2 eV. Each energy had a search for lower electronic states. rev-vdW-DF2's also tested for a magnet, and the other methods have spin only where it found one. Wavenumbers are with the slab held still, so by the reduced mass the stretch of a bond to one of its atoms is too low, by up to about half where that atom is much the lighter. Reactants and products are each at their lowest found, and apart, from runs that aren't among those timed here. Atoms count as bonded within 1.22 times the sum of their covalent radii plus 0.1 Å, and hollows of different stacking aren't told apart.", "search": "The learned potential PET-MAD began 32 scans, and refined the lowest, which it also tried at 24 other places. Another learned potential climbed from 32 copies of the lowest tops. DFT tried 3 of the lowest paths, and a lower one may exist. Moves between sites and conformers are taken to be faster than the step. One calculator jumped between all these structures, which is the likely cause of any warning on its trajectory's energy.", "known_errors": ["Against 15 barriers of small molecules on Ru, Rh, Ir and NiAl, derived from measurements (three are those of functionals that match molecular beams, one of them RPBE), the mean absolute error was 0.41 eV (46% of the mean size) in rev-vdW-DF2, 0.50 (55%) in r²SCAN+rVV10, 0.35 (39%) in optB88-vdW and 0.16 (18%) in RPBE. On average rev-vdW-DF2 put the 7 from the gas 0.56 eV (77%) too low, the 5 splittings on the surface 0.29 eV (31%) too low and the 3 recombinations 0.28 eV (22%) too high. In rev-vdW-DF2, 29 differences between them of over 0.2 eV (0.87 on average) were 58% off, and 86% had the right sign. So rev-vdW-DF2 missed our pass mark (0.2 eV and 25%, with differences under 50% off and 85% right in sign). RPBE met it. Trends between faces are barely tested. No measured case had a halogen, a precursor or a large ligand, or was on Mo or a silicide.", "In all 26 whole reactions that were checked against tabulated enthalpies (of metal halides, carbonyls and RuO₄), all four methods put the way from the gaseous precursor to the film too far uphill, by a mean 1.6 to 1.9 eV a molecule (47% to 57% of the mean size). Their spread doesn't show this error, and how it's shared among the steps is unknown.", "A random 162 steps were searched again on PET-MAD alone, about three times as hard and from another seed. In rev-vdW-DF2 its top was over 0.1 eV lower (about 14% of a typical barrier) in 24, and that much higher in 11. Only 10 of the lower ones were converged saddles that lead to the products, and those were at most 0.5 eV lower.", "As a test of the program alone, VASP made r²SCAN+rVV10 single points on the same structures for 1099 steps of smaller fragments without spin. Its barriers differed from our DFT code's by a mean 0.004 eV (0.6% of their mean size), and by at most 0.03."], "outcome": "The top is a saddle that was converged on DFT's forces, with a negative curvature along its mode. DFT relaxations from its two sides gave the structures before and after it. Those could stop at 0.05 eV/Å, so either may be a shelf and no true minimum.", "top_above_the_reactants_eV": {"rev-vdW-DF2": 1.31, "r²SCAN+rVV10": 1.47, "optB88-vdW": 1.37, "RPBE": 1.18, "range": "0.29 eV, 22% of their mean size (0.16 eV without RPBE)"}, "reaction_energy_eV": {"rev-vdW-DF2": 0.45, "r²SCAN+rVV10": 0.56, "optB88-vdW": 0.46, "RPBE": 0.38, "range": "0.18 eV, 39% of their mean size (0.11 eV without RPBE)", "signs": "agree"}, "rates": {"about": "By transition-state theory, at kT/h over the highest in free energy of the top and the two sides, with no tunnelling, diffusion or count of equivalent paths. Where two fragments meet, a constant is per site, and is to be multiplied by both coverages. The adsorbate's atoms vibrate harmonically on a rigid slab, with imaginary modes and those under 50 cm⁻¹ raised to that, which understates the entropy of what is loosely bound.", "°C": [200, 300, 400], "forward": {"rev-vdW-DF2_zero_point_change_to_the_top_eV": -0.04, "rev-vdW-DF2_prefactor_over_the_top_at_300_°C_per_s": "3.5e+13", "log10_rate_constant_per_s": {"rev-vdW-DF2": [0.0, 2.4, 4.1], "r²SCAN+rVV10": [-1.7, 1.0, 2.9], "optB88-vdW": [-0.6, 1.9, 3.7], "RPBE": [1.4, 3.6, 5.1], "range": [3.1, 2.6, 2.2], "range_without_RPBE": [1.7, 1.4, 1.2]}}, "backward": {"rev-vdW-DF2_zero_point_change_to_the_top_eV": 0.03, "rev-vdW-DF2_prefactor_over_the_top_at_300_°C_per_s": "2.5e+13", "log10_rate_constant_per_s": {"rev-vdW-DF2": [3.9, 5.6, 6.8], "r²SCAN+rVV10": [3.5, 5.2, 6.5], "optB88-vdW": [3.4, 5.2, 6.5], "RPBE": [4.6, 6.2, 7.3], "range": [1.2, 1.0, 0.8], "range_without_RPBE": [0.5, 0.4, 0.3]}}}, "in_rev-vdW-DF2": {"apart": {"Al(CH3CH(CH2)CH3)(hfac)*": "Al to 3 Al; O to 1 Al (×2); C to 1 Al", "Al(CH3CH(CH2)CH3)*": "Al to 4 Al and 1 Cu", "hfac*": "O to 2 Al (×2); C to 1 Al (×2); C to 2 Al"}, "along_the_path": {"before": {"eV_against_the_top_on_the_structures_mesh": -1.23, "parting_Al1–O15_Å": 1.87, "bonded": "Al to 3 Al; O to 1 Al (×2); C to 1 Al"}, "top": {"eV_against_the_top_on_the_structures_mesh": 0.0, "parting_Al1–O15_Å": 2.55, "bonded": "Al to 4 Al and 1 Cu; O to 1 Al (×2); C to 1 Al"}, "after": {"eV_against_the_top_on_the_structures_mesh": -0.1, "parting_Al1–O15_Å": 3.32, "bonded": "Al to 4 Al and 1 Cu; O to 1 Al (×2); C to 1 Al"}}, "at_the_top": {"bonds_to_the_slab_Å": {"Al1–Cu(s)": [2.46], "Al1–Al(s)": [2.79, 2.82, 2.85, 2.85], "O15–Al(s)": [1.79], "C16–Al(s)": [2.19], "O20–Al(s)": [1.78]}, "own_bonds_Å": {"Al1–C2": 1.98, "C2–C5": 1.54, "C5–C7": 1.53, "C5–C11": 1.53, "O15–C16": 1.43, "C16–C17": 1.48, "C17–C19": 1.36, "C19–O20": 1.33, "C19–C21": 1.52, "C21–F22": 1.35, "C21–F23": 1.37, "C21–F24": 1.36, "C16–C25": 1.52, "C25–F26": 1.36, "C25–F27": 1.38, "C25–F28": 1.36}, "bader_charge_e": -1.81, "bader_charges_e": {"Al1": 1.29, "C2": -0.66, "C5": 0.08, "C7": 0.02, "C11": 0.03, "O15": -1.33, "C16": 0.03, "C17": -0.06, "C19": 0.61, "O20": -1.36, "C21": 1.71, "F22": -0.64, "F23": -0.65, "F24": -0.62, "C25": 1.67, "F26": -0.64, "F27": -0.66, "F28": -0.62}, "work_function_eV": {"clean": 4.06, "with_it": 4.61}, "d_band_centre_of_the_bonded_atoms_when_clean_eV": -3.83, "largest_move_of_a_slab_atom_Å": 0.54, "wavenumbers_cm-1": "57i 25 30 37 42 47 58 62 65 77 78 97 118 133 140 153 187 198 231 234 253 268 284 304 332 346 358 368 389 415 467 485 499 515 552 601 608 622 646 650 683 722 769 800 832 845 895 924 935 935 993 1002 1035 1039 1052 1067 1106 1129 1139 1144 1167 1179 1235 1309 1312 1343 1357 1361 1382 1422 1434 1445 1450 1581 2896 2918 2928 2936 2957 2969 2990 2996 3009 3092", "structure_Å": "Al1 0.00 0.00 1.52; C2 0.24 -0.10 3.48; H3 0.04 -1.14 3.83; H4 -0.57 0.53 3.88; C5 1.61 0.39 3.98; H6 1.86 1.33 3.45; C7 2.71 -0.63 3.68; H8 2.77 -0.87 2.60; H9 2.52 -1.58 4.21; H10 3.69 -0.26 4.00; C11 1.55 0.70 5.48; H12 0.80 1.47 5.69; H13 1.30 -0.20 6.06; H14 2.53 1.07 5.84; O15 0.06 2.54 1.71; C16 -0.10 3.89 2.15; C17 1.10 4.49 2.79; H18 0.88 5.34 3.45; C19 2.40 4.12 2.73; O20 2.97 3.13 2.04; C21 3.39 4.76 3.70; F22 2.94 5.92 4.24; F23 4.59 5.04 3.11; F24 3.66 3.91 4.73; C25 -1.25 3.93 3.14; F26 -1.56 5.20 3.52; F27 -2.41 3.39 2.63; F28 -1.01 3.23 4.28; Cu(s) -0.06 0.03 -0.94; Al(s) 2.35 0.24 -0.07; Al(s) 0.06 -2.41 0.05; Al(s) -0.17 2.36 -0.06; Al(s) -2.41 -0.03 0.11; Al(s) -0.49 5.18 0.42; Al(s) 3.06 2.79 0.30"}}, "notes": ["Whatever has over nine atoms other than H is in a wider cell than the rest. Each energy is taken against its own cell's clean slab."], "notes_on_the_results": {"doubts": ["hfac* moves an atom of the slab by 0.89 Å, so it doesn't simply lie on the face as that was cut."]}, "run_times": ["a search for a fragment's poses with the learned potential PET-MAD (138 atoms): 1,527 s on 16 vCPUs (AMD EPYC).", "a search for a step's saddles with the learned potential PET-MAD (138 atoms): 2,243 s on 16 vCPUs (AMD EPYC).", "rev-vdW-DF2 search for a saddle and its ends in our DFT code, with the learned potential PET-MAD choosing the steps, 2 runs (138 atoms): 1,150 to 13,501 s each on 16 vCPUs (AMD EPYC, Intel Xeon).", "rev-vdW-DF2 relaxation of a slab in our DFT code (110 atoms): 31 s on 16 vCPUs (AMD EPYC).", "rev-vdW-DF2 single point on a slab in our DFT code, with a search for lower electronic states, 3 runs (110 to 138 atoms): 26 to 332 s each on 16 vCPUs (AMD EPYC).", "r²SCAN+rVV10 single point on a slab in our DFT code, with a search for lower electronic states, 2 runs (110 to 138 atoms): 165 to 266 s each on 16 vCPUs (AMD EPYC).", "optB88-vdW single point on a slab in our DFT code, with a search for lower electronic states, 2 runs (110 to 138 atoms): 61 to 325 s each on 16 vCPUs (AMD EPYC, Intel Xeon).", "RPBE single point on a slab in our DFT code, with a search for lower electronic states, 2 runs (110 to 138 atoms): 47 to 94 s each on 16 vCPUs (AMD EPYC, Intel Xeon).", "searches for saddles and their ends with a learned potential, and not DFT (138 atoms): 14 s on one shared H100.", "rev-vdW-DF2 force constants of an adsorbate by finite differences in our DFT code, 5 runs (138 atoms): 913 to 2,458 s each on 16 vCPUs (AMD EPYC, Intel Xeon)."]}